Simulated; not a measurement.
{"formula": "Mg2Fe3P", "space_group": "R-3m", "property": "Bader charges", "method": {"name": "r²SCAN, with Bader's analysis of the density", "program": "our DFT code", "known_error": "In our tests on over 100 crystals, our DFT code's and VASP's mean charges of an element differed by 0.01 e in the median, and by about 0.3 e at most, in perchlorates, where our DFT code's match a calculation with all the electrons."}, "notes": ["A Bader charge is not an oxidation state: in a salt it's usually smaller, and in an alloy it also counts how the atoms share the space.", "Our own script averages the atoms' charges, and gives any maximum of the density on a bond between two like atoms of a non-metal or metalloid to those atoms.", "Electrons between the atoms, as in an electride, count as an atom's unless the density has a maximum there.", "The remaining notes are on the crystal's structure and ground state.", "r²SCAN puts the magnetic metals Cr, Fe and Co too low in energy beside many of their compounds, so one that has been made can seem unstable, most of all where that element is among its competing phases.", "r²SCAN can give a metal moments that are too large, or that the real one lacks, and can choose the wrong order."], "values": {"mean_charges_e": {"Mg": 1.57, "Fe": -0.58, "P": -1.4}, "mean_basin_volumes_Å3": {"Mg": 5.6, "Fe": 16.8, "P": 19.8}}, "structure": {"cell": {"a": 5.006, "c": 11.263}, "sites": [["Mg", "6c", 0, 0, 0.3764], ["Fe", "9d", 0.5, 0, 0.5], ["P", "3a", 0, 0, 0]], "relaxed_in": "r²SCAN", "starting_structure": "a calculated one from the Alexandria database"}, "ground_state": {"method": "r²SCAN", "program": "our DFT code", "energy_above_hull_meV_per_atom": 183, "magnetic_order": "antiferromagnetic"}, "run_times": {"this_property": ["Our DFT code, r²SCAN single point with Bader charges (12 atoms, 675 k-points, spin-polarised): 14 s on 16 vCPUs (AMD EPYC)."]}}